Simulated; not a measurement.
{"formula": "Hf2FeNiBi2", "space_group": "I-42d", "property": "relaxed structure and formation energy", "method": {"name": "r²SCAN", "program": "dft", "known_error": "On compounds other than oxides and halides in our tests, it missed measured formation enthalpies by 0.06 eV per atom and volumes by 1.6% on average. Its competing phases and elements may have used any of our builds. Put on one zero, their energies agreed within 0.13 meV per atom in nine of ten, but about one magnetic run in fifty ended in another state."}, "notes": ["A learned potential took the relaxation's first steps, and DFT finished it. No distortion of lower symmetry was looked for, except any that an order of spins or orbitals brings, so the crystal may be unstable against one.", "The values with spin–orbit coupling rest on a further run, with no atom moved. All the others leave it out. In our tests on four compounds of Pb, formation energies lay 0.12 eV per atom below measured enthalpies on average without the coupling, and 0.03 below with it.", "The hull is built from a list of measured and predicted phases of these elements, in the same method. Most of those were relaxed by a learned potential and then loosely by DFT, which in a few left the potential's cell as it was.", "In our tests the cohesive energies of 22 transition metals missed by 0.4 eV per atom on average, and a compound carries its elements' errors in proportion.", "Without spin–orbit coupling, which lowers free atoms of Tl, Pb, Bi and Po, the cohesive energy is too high.", "Our list of phases has no other structure of this formula, so none was compared.", "r²SCAN puts the magnetic metals Cr, Fe and Co too low in energy beside many of their compounds, so one that has been made can seem unstable, most of all where that element is among its competing phases. In our tests, the formation energies of CoSb, Co₂P, Zr₂Co, HfCo₂, FeGe, FeSi and Cr₃Si lay about 0.1 to 0.2 eV per atom above measured ones, but those of Pt's alloys with Cr or Fe (CrPt₃, FePt, FePt₃ and Fe₃Pt) lay about as far below."], "caution": "Some of these results are doubtful; see the notes after them.", "values": {"formation_energy_eV_per_atom": -0.235, "energy_above_hull_meV_per_atom": 69, "cohesive_energy_eV_per_atom": 4.67, "band_gap_eV": 0.71, "gap_is_direct": false, "least_direct_gap_eV": 1.16, "density_g_per_cm3": 12.53, "volume_Å3_per_atom": 19.64, "magnetic_order": "none", "formation_energy_with_spin_orbit_eV_per_atom": -0.187, "band_gap_with_spin_orbit_eV": 0.69, "least_direct_gap_with_spin_orbit_eV": 1.14, "dimensions_of_bonding": 3, "is_polar": false, "nearest_neighbours_Å": {"Hf–Fe": 2.65, "Fe–Bi": 2.67, "Ni–Bi": 2.68}, "neighbours": {"Hf": "2 Fe at 2.65 Å, 2 Ni at 2.70 Å and 6 Bi (1 at 3.04, 4 at 3.09 and 1 at 3.14 Å)", "Fe": "4 Hf at 2.65 Å and 4 Bi at 2.67 Å", "Ni": "4 Bi at 2.68 Å and 4 Hf at 2.70 Å", "Bi": "2 Fe at 2.67 Å, 2 Ni at 2.68 Å and 6 Hf (1 at 3.04, 4 at 3.09 and 1 at 3.14 Å)"}, "lowest_mixture_of_other_formulas": [{"formula": "HfNiBi", "space_group": "Pmma", "share_of_atoms": 0.5, "formation_energy_eV_per_atom": -0.393, "structure_is_from": "Alexandria"}, {"formula": "HfFe2", "space_group": "Fd-3m", "share_of_atoms": 0.25, "formation_energy_eV_per_atom": -0.256, "structure_is_from": "the Materials Project"}, {"formula": "Hf8Bi9", "space_group": "P4/nmm", "share_of_atoms": 0.177, "formation_energy_eV_per_atom": -0.245, "structure_is_by_analogy": true}, {"formula": "Bi", "share_of_atoms": 0.073}], "energy_above_that_mixture_meV_per_atom": 69}, "structure": {"cell": {"a": 6.181, "c": 12.339}, "sites": [["Hf", "8d", 0.2431, 0.25, 0.125], ["Fe", "4a", 0, 0, 0], ["Ni", "4b", 0, 0, 0.5], ["Bi", "8d", 0.7517, 0.25, 0.125]], "relaxed_in": "r²SCAN", "before_relaxation": {"source": "a calculated one from the Open Quantum Materials Database", "space_group": "I-42d", "cell": {"a": 6.215, "c": 12.385}, "sites": [["Hf", "8d", 0.2423, 0.25, 0.125], ["Fe", "4a", 0, 0, 0], ["Ni", "4b", 0, 0, 0.5], ["Bi", "8d", 0.7507, 0.25, 0.125]]}}, "notes_on_the_results": {"notes": ["The formation energy is relative to hcp Hf, ferromagnetic bcc Fe, ferromagnetic fcc Ni and rhombohedral Bi.", "No moments survive from a start with parallel spins.", "The band gap is indirect, from the zone-boundary point k = (0.5, 0.5, 0) to a point near k = (0, 0, 0.74). The least direct gap lies at Γ. Here k is in the reciprocal axes of the conventional cell.", "Spin–orbit coupling narrows the gap in r²SCAN little, if at all. In our tests on such compounds of Pb, Bi or Po, that gap was typically 20 to 30% narrower than HSE06's, which may itself be too wide."]}, "run_times": {"relaxation_and_ground_state": ["The learned potential PET-OMat, first guess at the structure, which DFT may not use (12 atoms): 10 s on 4 vCPUs (AMD EPYC).", "r²SCAN single point, 4 runs (12 atoms): from 15 s (75 k-points) to 27 s (6×6×6 k-mesh) on 4 vCPUs (AMD EPYC), summing to 89 s.", "r²SCAN relaxation (12 atoms, 75 k-points, 5 steps): 26 s on 4 vCPUs (AMD EPYC).", "r²SCAN single point with band energies, 2 runs (12 atoms, 5×5×5 k-mesh): 24 s (bands at 13 k-points) and 39 s (bands at 61 k-points) on 4 vCPUs (AMD EPYC).", "r²SCAN+SOC single point with band energies (12 atoms, 75 k-points, bands at 11 k-points): 25 s on 16 vCPUs (AMD EPYC).", "Together these used 19 vCPU-minutes."]}}